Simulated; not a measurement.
{"title": "HF breaking the Si–O back bond of (*O)₂SiF₂, with a neighbouring group of the surface as the proton's relay, on amorphous SiO₂ with 4.1 OH per nm² (after 1 HF), at site 3", "sort": "cleavage of a back bond", "process": "chemical etching, by neutral molecules or atoms in a vacuum, with no ions, light or solvent", "equation": "(*O)₂SiF₂ + HF(g) → (*O)SiF₃ + *OH", "notation": "A star marks an atom that is bound to the rest of the solid, a dot a dangling bond, and (g) one molecule or atom in the gas.", "surface": "amorphous SiO₂ with 4.1 OH per nm². On the reacting Si atom, F took the place of OH. The surface had already been through (*O)₃SiF + HF(g) → (*O)₂SiF₂ + *OH. Each earlier step gave the lowest such product that a search found, whatever its barrier. The values are those of this slab's site 3 alone, and a glass's other sites can differ widely, even with the same formula.", "molecules": ["HF, hydrogen fluoride"], "series": [{"series": "A molecule breaks one of a surface atom's bonds (the etchant: HF; the surface: amorphous SiO₂ with 4.1 OH per nm²; the site: 3; the bond: to *O (a back bond); the atom's end groups: F₂; the atom's bonds to the solid: 2; the earlier steps: 1 × HF)", "what_changes": "the proton's relay", "here": "a group of the surface"}, {"series": "A molecule breaks one of a surface atom's bonds (the etchant: HF; the proton's relay: a group of the surface; the atom's end groups: F₂; the atom's bonds to the solid: 2; the earlier steps: 1 × HF; the kind of bond: one to the solid)", "what_changes": "the surface and its site, and where an atom has unlike bonds the one that breaks", "here": "amorphous SiO₂ with 4.1 OH per nm²; site 3; (*O)₂SiF₂; bond to *O (a back bond)"}, {"series": "A molecule breaks one of a surface atom's bonds (the etchant: HF; the proton's relay: a group of the surface; the surface: amorphous SiO₂ with 4.1 OH per nm²; the site: 3; the atom's end groups at first: F; the kind of bond: one to the solid; the earlier steps' gas: HF)", "what_changes": "the number of earlier steps on that atom", "here": "1, (*O)₂SiF₂, bond to *O (a back bond)"}], "method": {"slab": "The slab was cut from a glass that the learned potential PET-MAD-S 1.6 quenched from the melt, and that r²SCAN+rVV10 relaxed to zero stress. Its lower part is held, and the cut bonds there are capped with H or OH. That potential chose which silanols to condense, and annealed the top, and r²SCAN+rVV10 then chose among several forms. For this record DFT relaxed all but the 34 held atoms of the slab's 102 (Si₂₉H₁₂O₅₉F₂), in a periodic cell of 12.05 by 12.04 Å at 91° (1.45 nm²) that is 27.5 Å high.", "dft": "Plane-wave PAW DFT, with a cutoff of 570 eV (around which the plane waves fade out), the Γ point alone, Gaussian smearing of 0.01 eV and a dipole correction. Each gas is one molecule in a box, at the same cutoff. Structures were converged on r²SCAN+rVV10's own forces, to 0.03 eV/Å unless a doubt says otherwise, by our optimiser, in which a learned potential only chooses the next point. Each energy is then a single point with a search for lower electronic states, magnetic ones included. The values in HSE06-D3(BJ), rev-vdW-DF2, RPBE and ωB97M-V are such single points on r²SCAN+rVV10's structures, and not those methods' own minima or saddles. RPBE has no dispersion term, so can put a state that dispersion binds, as it does a large adsorbed molecule, far too high.", "search": "Paths were searched with the potential PET-MAD (PET-MAD-S 1.6, learned from r²SCAN without spin), with D3(BJ) added. From 3 choices of reacting atoms it relaxed 156 poses with the bonds half made, tried to climb from 6 of them to saddles, and drove the bonds from 16 other starts, and found 8 paths, repeats included. 4 of the lowest paths were then tried in DFT. The record gives one that runs downhill from the gas if there is one, and otherwise the lowest, preferring those without side reactions. Each saddle has a negative curvature in DFT, and was followed down on both sides. A lower path, or another reaction altogether, may exist. Any barrier between the gas and the path's start wasn't searched for in DFT. Beside those counts, a second search from 26 new starts, with another learned potential, offered DFT two further paths. The path that is given came from it. The lowest product was also sought by a second search, from new starts. Paths were only sought at the bonds that have a relay nearby, but products at any of the site's like bonds.", "clusters": "A value “on a cluster” is the slab's in ωB97M-V, plus the named method's less ωB97M-V's on H9F3O4Si3, which is cut from each structure around the reacting atoms, with H on its 6 cut bonds. A gas is its own cluster. Those runs are the DFT code's, all-electron and scalar-relativistic, with the functionals in x2c-TZVPPall with added diffuse functions, and with no counterpoise correction. CCSD(T) is on restricted Hartree–Fock orbitals, with a frozen core and frozen natural orbitals, in x2c-TZVPPall, and MP2 adds the step to x2c-QZVPPall with diffuse functions, without extrapolating. Whatever the cluster leaves out, such as most of a molecule's binding by dispersion, stays the hybrid's. As a test of the cut, the change from r²SCAN+rVV10 to ωB97M-V in the barrier differs by 0.04 eV between cluster and slab, or 2% of that value.", "zero_point_terms": "They are harmonic, from the vibrations of 11 atoms at and around the reacting bonds, with all the others held.", "warnings": "The optimiser's points go through the program's interface for dynamics, which can warn of a trajectory's energy whenever the search jumps to an unrelated structure. A real change of electronic state at a given structure shows against its single point, and is then listed as a doubt."}, "known_errors": ["Where 17 saddles from the same search were set against experiments, mostly for small molecules on silicon and metals, r²SCAN+rVV10's energy from the gas was off by 0.38 eV on average (70% of their mean size), and too low in 16. Against seven measured activation energies of eliminations from silanes, halodisilanes and germanes in the gas, r²SCAN+rVV10 with zero-point terms was off by 0.18 eV on average (8%), and missed our mark on the changes between like reactions (0.28 eV off, or about 100% of their mean size). On those molecules ωB97M-V (7%) and CCSD(T) (5%) met our marks. The highest step of one atom's removal didn't predict the measured activation energies of eight whole etches of Si and SiO₂, and missed our mark. Three of those, all by halogens or their atoms, had a stage for which no path to a stable product was found, and the other five were off by 0.8 eV on average (about 80%).", "In a random 44 steps with a whole barrier, a harder search from another seed moved that by a mean 0.04 eV (3%), and lowered no highest saddle by over 0.05 eV, but in two it found only a barrier 0.3 or 0.5 eV (5 or 48%) higher. Of eight with a partial or stray path, it lowered one by 1.05 eV (75% of those barriers' mean). Of 11 with no barrier, it gave a saddle in one. ", "Energies are electronic ones, extrapolated to no smearing, with no zero-point, thermal or entropy terms and no spin–orbit coupling. They hold for this slab and coverage, and the slab's size wasn't varied for this case.", "A surface that earlier steps prepared may not be in its lowest form. "], "doubts": ["This is one patch of 1.5 nm² of one glass, whose sites differ from each other and from other patches'. It has strained small rings, and hollows about 5 Å deep.", "Some of these results are doubtful; see the notes after them."], "reacting_bonds": {"mechanism_searched": "The reacting Si atom gains F, and the O atom from which it parts gains H. The proton goes by way of a neighbouring group of the surface, which takes it and gives up one of its own.", "site_and_mechanism": "by a relay", "bonds_to_form": ["Si79–F103", "O96–H104", "O70–H97"], "bonds_to_break": ["F103–H104", "O96–H97", "Si79–O70"]}, "outcome": "One saddle was found on the path.", "values": [{"quantity": "barrier", "definition": "The energy of the saddle less that of the adsorbed complex. The path itself starts 0.44 eV above the latter, and no barrier between those two was calculated.", "eV": {"r²SCAN+rVV10": 1.75, "CCSD(T) on a cluster": 1.93, "HSE06-D3(BJ)": 1.88, "rev-vdW-DF2": 1.76, "RPBE": 1.97, "ωB97M-V": 1.78}, "agreement": "The slab's 4 methods with dispersion span 0.13 eV, or 7% of r²SCAN+rVV10's value.", "zero_point_term_to_add_eV": {"r²SCAN+rVV10": 0.03}}, {"quantity": "saddle's energy from the gas", "definition": "The energy of the saddle less that of the reactants apart. It's negative where the saddle lies below the gas's level.", "eV": {"r²SCAN+rVV10": 0.95, "CCSD(T) on a cluster": 1.22, "HSE06-D3(BJ)": 1.15, "rev-vdW-DF2": 1.03, "RPBE": 1.57, "ωB97M-V": 1.05}, "agreement": "The slab's 4 methods with dispersion agree on the sign, and span 0.20 eV, or 21% of r²SCAN+rVV10's value. RPBE, without dispersion, has the same sign as r²SCAN+rVV10.", "zero_point_term_to_add_eV": {"r²SCAN+rVV10": 0.1}}, {"quantity": "reverse barrier", "definition": "The energy of the saddle less that of the path's end.", "eV": {"r²SCAN+rVV10": 1.58, "CCSD(T) on a cluster": 1.76, "HSE06-D3(BJ)": 1.64, "rev-vdW-DF2": 1.55, "RPBE": 1.96, "ωB97M-V": 1.63}, "agreement": "The slab's 4 methods with dispersion span 0.09 eV, or 6% of r²SCAN+rVV10's value.", "zero_point_term_to_add_eV": {"r²SCAN+rVV10": 0.01}}, {"quantity": "adsorption energy", "definition": "The energy of the adsorbed complex less that of the reactants apart. It's negative where the gas binds, before it reacts. Only places near the reacting sites were searched.", "eV": {"r²SCAN+rVV10": -0.8, "CCSD(T) on a cluster": -0.71, "HSE06-D3(BJ)": -0.74, "rev-vdW-DF2": -0.73, "RPBE": -0.4, "ωB97M-V": -0.73}, "agreement": "The slab's 4 methods with dispersion agree on the sign, and span 0.07 eV, or 9% of r²SCAN+rVV10's value. RPBE, without dispersion, has the same sign as r²SCAN+rVV10.", "zero_point_term_to_add_eV": {"r²SCAN+rVV10": 0.07}}, {"quantity": "reaction energy", "definition": "The energy of the path's end less that of the reactants apart. It's negative where the step releases energy. The product is the minimum in which this path ends, and may not be the lowest.", "eV": {"r²SCAN+rVV10": -0.63, "CCSD(T) on a cluster": -0.54, "HSE06-D3(BJ)": -0.5, "rev-vdW-DF2": -0.52, "RPBE": -0.39, "ωB97M-V": -0.58}, "agreement": "The slab's 4 methods with dispersion agree on the sign, and span 0.13 eV, or 21% of r²SCAN+rVV10's value. RPBE, without dispersion, has the same sign as r²SCAN+rVV10.", "zero_point_term_to_add_eV": {"r²SCAN+rVV10": 0.1}}], "rate_constants": {"about": "log₁₀ of rates in s⁻¹ over one saddle at one site, by harmonic transition-state theory. Each takes its method's energies, and r²SCAN+rVV10's quantum vibrations of the atoms that the zero-point terms cover, with those under 50 cm⁻¹ raised to that. The spread is that of the methods with dispersion. It isn't the whole error, since tunnelling, other paths, anharmonic motion and the other atoms' entropy are left out. None is given where a barrier is too low for the theory, or from a molecule that the method binds by under 3kT. They haven't been checked against measurements, and aren't rates of growth or etching.", "tables": [{"of": "From the gas over the saddle. It's for a free site and an ideal gas at 1 Torr, and holds while adsorbed molecules mostly desorb again. None is given where they would mostly fill the site.", "rates": [{"celsius": 250, "log10_per_second": {"r²SCAN+rVV10": -8.0, "CCSD(T) on a cluster": -10.6, "HSE06-D3(BJ)": -9.9, "rev-vdW-DF2": -8.8, "RPBE": -13.9, "ωB97M-V": -9.0}, "spread_in_decades": 2.6}, {"celsius": 600, "log10_per_second": {"r²SCAN+rVV10": -4.1, "CCSD(T) on a cluster": -5.7, "HSE06-D3(BJ)": -5.2, "rev-vdW-DF2": -4.5, "RPBE": -7.6, "ωB97M-V": -4.7}, "spread_in_decades": 1.6}]}, {"of": "From the adsorbed complex over the saddle. The molecule can desorb instead, so this doesn't rank gases by how readily they react.", "rates": [{"celsius": 25, "log10_per_second": {"r²SCAN+rVV10": -18.4, "CCSD(T) on a cluster": -21.5, "HSE06-D3(BJ)": -20.7, "rev-vdW-DF2": -18.6, "RPBE": -22.1, "ωB97M-V": -18.9}, "spread_in_decades": 3.1}, {"celsius": 250, "log10_per_second": {"r²SCAN+rVV10": -5.6, "CCSD(T) on a cluster": -7.4, "HSE06-D3(BJ)": -6.9, "rev-vdW-DF2": -5.8, "RPBE": -7.7, "ωB97M-V": -5.9}, "spread_in_decades": 1.8}, {"celsius": 600, "log10_per_second": {"r²SCAN+rVV10": 1.2, "CCSD(T) on a cluster": 0.1, "HSE06-D3(BJ)": 0.4, "rev-vdW-DF2": 1.1, "RPBE": -0.1, "ωB97M-V": 1.0}, "spread_in_decades": 1.1}]}, {"of": "Backwards from the path's end over the saddle.", "rates": [{"celsius": 25, "log10_per_second": {"r²SCAN+rVV10": -15.1, "CCSD(T) on a cluster": -18.2, "HSE06-D3(BJ)": -16.2, "rev-vdW-DF2": -14.6, "RPBE": -21.5, "ωB97M-V": -15.9}, "spread_in_decades": 3.6}, {"celsius": 250, "log10_per_second": {"r²SCAN+rVV10": -3.7, "CCSD(T) on a cluster": -5.5, "HSE06-D3(BJ)": -4.4, "rev-vdW-DF2": -3.5, "RPBE": -7.4, "ωB97M-V": -4.2}, "spread_in_decades": 2.0}, {"celsius": 600, "log10_per_second": {"r²SCAN+rVV10": 2.2, "CCSD(T) on a cluster": 1.2, "HSE06-D3(BJ)": 1.9, "rev-vdW-DF2": 2.4, "RPBE": 0.0, "ωB97M-V": 1.9}, "spread_in_decades": 1.2}]}]}, "notes": ["Where two minima follow each other on the path, the saddle between them wasn't located. They can differ in conformation or in bonding.", "Si79–O70 parted between intermediate 1 and the path's end, along a rough scan that rose by 0.03 eV at most and stayed below the highest saddle.", "A separate search over sites and conformers found no product of this equation alone that lies more than 0.05 eV below this path's."], "states": {"about": "All of these are r²SCAN+rVV10's, unless a key names another method. An atom's number is its place in the cell, and a bonded neighbour is any atom within about 1.3 times the sum of the covalent radii, which at a saddle can be a mere contact. Energies count from the surface before the step, with any arriving gas far away. An imaginary wavenumber is from DFT's curvature along a direction that the optimiser's model gave, so its size is a lower limit. Stiff vibrations are the harmonic ones above 1300 cm⁻¹, of the atoms around the reacting bonds alone. A slab's gap and edges are those of the whole thin slab at its k-points, surface states and underside included, so they aren't the material's own. Where a molecule has no bound empty level, its LUMO is a state of its box. The dipole is the whole cell's, and is positive where its positive end is on top.", "in_order": [{"state": "the surface before the step", "is": "a minimum", "lengths_Å": {"O70–H97": 2.96, "O96–H97": 0.96, "Si79–O70": 1.61}, "stiff_vibrations_per_cm": [3794], "bonded_neighbours_Å": {"O70": "Si79 1.61, Si72 1.64", "Si79": "F101 1.57, F100 1.57, O80 1.61, O70 1.61", "O96": "H97 0.96, Si72 1.61", "H97": "O96 0.96"}, "bader_charges_e": {"O70": -1.69, "Si79": 3.38, "O96": -1.45, "H97": 0.62}, "gap_eV": {"r²SCAN+rVV10": 6.26, "HSE06-D3(BJ)": 7.39}, "band_edges_from_the_vacuum_eV": {"r²SCAN+rVV10": {"highest_filled": -8.37, "lowest_empty": -2.11}, "HSE06-D3(BJ)": {"highest_filled": -9.3, "lowest_empty": -1.92}}, "dipole_e_Å": -0.67, "angles_deg": {"Si79–O70–Si72": 143}}, {"state": "the arriving gas", "is": "a molecule of HF", "lengths_Å": {"F103–H104": 0.92}, "stiff_vibrations_per_cm": [4095], "bonded_neighbours_Å": {"F103": "H104 0.92", "H104": "F103 0.92"}, "bader_charges_e": {"F103": -0.72, "H104": 0.72}, "homo_lumo_gap_eV": {"r²SCAN+rVV10": 9.73, "HSE06-D3(BJ)": 10.74}}, {"state": "the adsorbed complex", "is": "a minimum off the path, the lowest that was found with the gas whole, which may lie at another site", "energy_eV": -0.8, "lengths_Å": {"F103–H104": 0.96, "H104–O90": 1.56, "F103–H95": 1.8}, "stiff_vibrations_per_cm": [3199, 3797], "bonded_neighbours_Å": {"O90": "H91 0.96, Si69 1.64", "H95": "O94 0.97", "F103": "H104 0.96", "H104": "F103 0.96"}, "bader_charges_e": {"O90": -1.44, "H95": 0.66, "F103": -0.79, "H104": 0.75, "sum over the atoms from the gas": -0.04}, "gap_eV": {"r²SCAN+rVV10": 6.29, "HSE06-D3(BJ)": 7.44}, "dipole_e_Å": -0.79}, {"state": "the path's start", "is": "a minimum", "energy_eV": -0.36, "lengths_Å": {"Si79–F103": 3.03, "O96–H104": 1.7, "O70–H97": 3.0, "F103–H104": 0.94, "O96–H97": 0.97, "Si79–O70": 1.62}}, {"state": "the saddle", "is": "a saddle", "energy_eV": 0.95, "lengths_Å": {"Si79–F103": 1.7, "O96–H104": 0.97, "O70–H97": 1.94, "F103–H104": 2.15, "O96–H97": 2.14, "Si79–O70": 1.71}, "angles_deg": {"H104–F103–Si79": 123, "O70–Si79–F103": 88, "F103–H104–O96": 122, "H97–O96–H104": 97, "O96–H97–O70": 80, "Si79–O70–H97": 113}, "imaginary_wavenumber_per_cm": 473, "stiff_vibrations_per_cm": [1368, 3202, 3740], "bonded_neighbours_Å": {"O70": "Si72 1.62, Si79 1.71", "Si79": "F101 1.61, F100 1.66, F103 1.70, O80 1.68, O70 1.71", "O96": "H104 0.97, Si72 1.64", "H97": "O68 1.00", "F103": "Si79 1.70", "H104": "O96 0.97"}, "bader_charges_e": {"O70": -1.66, "Si79": 3.38, "O96": -1.45, "H97": 0.67, "F103": -0.88, "H104": 0.63, "sum over the atoms from the gas": -0.25}, "gap_eV": {"r²SCAN+rVV10": 5.72, "HSE06-D3(BJ)": 6.95}, "dipole_e_Å": -1.17, "other_bonds_since_the_reactants": "O68–H97 formed"}, {"state": "intermediate 1", "is": "a minimum", "energy_eV": 0.4, "lengths_Å": {"Si79–F103": 1.66, "O96–H104": 0.97, "O70–H97": 1.02, "F103–H104": 2.25, "O96–H97": 2.71, "Si79–O70": 1.86}}, {"state": "the path's end", "is": "a minimum", "energy_eV": -0.63, "lengths_Å": {"Si79–F103": 1.58, "O96–H104": 0.96, "O70–H97": 0.97, "F103–H104": 2.36, "O96–H97": 3.09, "Si79–O70": 3.1}, "stiff_vibrations_per_cm": [3743, 3837], "bonded_neighbours_Å": {"O70": "H97 0.97, Si72 1.63", "Si79": "F100 1.56, F101 1.57, F103 1.58, O80 1.59", "O96": "H104 0.96, Si72 1.62", "H97": "O70 0.97", "F103": "Si79 1.58", "H104": "O96 0.96"}, "bader_charges_e": {"O70": -1.46, "Si79": 3.39, "O96": -1.44, "H97": 0.62, "F103": -0.87, "H104": 0.62, "sum over the atoms from the gas": -0.24}, "gap_eV": {"r²SCAN+rVV10": 6.3, "HSE06-D3(BJ)": 7.43}, "dipole_e_Å": -0.61}]}, "structures": {"about": "Positions in Å of the reacting groups and the atoms that hold them, with the vacuum along +z. The minima and saddles are r²SCAN+rVV10's. The slab is periodic in its plane, so two bonded atoms may be printed a cell apart.", "the path's start": "O68 11.32 5.96 12.46; O70 9.66 7.27 14.93; Si72 8.85 5.91 14.57; Si79 10.45 8.08 16.10; O80 12.02 8.30 15.83; O96 9.84 4.62 14.53; H97 10.36 4.63 13.71; F100 9.78 9.51 16.16; F101 10.20 7.43 17.49; F103 11.73 5.34 16.15; H104 11.08 4.87 15.66", "the saddle": "O68 11.35 6.22 12.54; O70 9.69 7.16 14.58; Si72 8.77 5.83 14.47; Si79 10.50 7.70 15.99; O80 12.07 8.30 15.88; O96 9.76 4.53 14.33; H97 10.84 6.13 13.40; F100 9.87 9.22 15.77; F101 9.66 7.50 17.34; F103 11.13 6.14 16.15; H104 10.33 4.43 15.11", "the path's end": "O68 11.34 6.05 12.48; O70 9.71 7.18 14.63; Si72 8.83 5.82 14.44; Si79 11.58 7.32 17.09; O80 12.36 8.27 16.08; O96 9.66 4.42 14.44; H97 10.21 7.40 13.84; F100 10.17 7.88 17.45; F101 12.39 7.23 18.43; F103 11.43 5.85 16.55; H104 10.31 4.32 15.14"}, "notes_on_the_results": {"doubts": ["The path's start lies 0.44 eV above the adsorbed complex. No path up to it was converged, so a higher saddle may lie there."]}, "run_times": ["r²SCAN+rVV10 relaxation, with the learned potential PET-MAD choosing the steps, 17 runs (100 to 104 atoms): 38 to 169 s each on 16 vCPUs (AMD EPYC, AMD EPYC 9755, Intel Xeon, Intel Xeon 6975P-C).", "r²SCAN+rVV10 single point, with a search for lower electronic states, 21 runs (100 to 104 atoms): 35 to 250 s each on 16 vCPUs (AMD EPYC, Intel Xeon).", "search for the lowest product with the learned potential PET-MAD and D3(BJ), 3 runs (102 to 104 atoms): 658 to 711 s each on 16 vCPUs (AMD EPYC).", "r²SCAN+rVV10 relaxation of a molecule in the DFT code, with the learned potential PET-MAD choosing the steps (2 atoms): 11 s on 8 vCPUs (AMD EPYC).", "r²SCAN+rVV10 single point of a molecule in the DFT code, with a search for lower electronic states (2 atoms): 17 s on 8 vCPUs (AMD EPYC).", "relaxations with the learned potential PET-MAD and D3(BJ) (102 atoms): 401 s on 8 vCPUs (AMD EPYC).", "search for the step's paths with the learned potential PET-MAD and D3(BJ) (104 atoms): 5,285 s on 16 vCPUs (AMD EPYC).", "starts for a second search with the learned potential PET-MAD and D3(BJ) (104 atoms): 428 s on 8 vCPUs (Intel Xeon).", "searches for saddles and their ends with a learned potential, and not DFT (104 atoms): 114 s on one shared H100.", "single points on a second search's paths with the learned potential PET-MAD and D3(BJ) (104 atoms): 224 s on 4 vCPUs (AMD EPYC).", "r²SCAN+rVV10 search for saddles and their ends in the DFT code, with the learned potential PET-MAD choosing the steps (104 atoms): 1,037 s on 16 vCPUs (Intel Xeon).", "first guesses at the step's saddles with the learned potential PET-MAD and D3(BJ) (104 atoms): 410 s on 16 vCPUs (Intel Xeon).", "relaxations with a learned potential, and not DFT (104 atoms): 60 s on one shared H100.", "checks of the proposed structures with the learned potential PET-MAD and D3(BJ) (104 atoms): 34 s on 8 vCPUs (AMD EPYC).", "rev-vdW-DF2 single point of a molecule in the DFT code, with a search for lower electronic states (2 atoms): 9 s on 8 vCPUs (AMD EPYC).", "RPBE single point of a molecule in the DFT code, with a search for lower electronic states (2 atoms): 6 s on 8 vCPUs (AMD EPYC).", "HSE06-D3(BJ) single point of a molecule in the DFT code, with a search for lower electronic states (2 atoms): 12 s on 8 vCPUs (AMD EPYC).", "ωB97M-V single point of a molecule in the DFT code, with a search for lower electronic states (2 atoms): 30 s on 8 vCPUs (AMD EPYC).", "rev-vdW-DF2 single point, with a search for lower electronic states (102 atoms): 72 s on 16 vCPUs (Intel Xeon).", "RPBE single point, with a search for lower electronic states (102 atoms): 20 s on 16 vCPUs (AMD EPYC).", "HSE06-D3(BJ) single point, with a search for lower electronic states (102 atoms): 224 s on 16 vCPUs (AMD EPYC).", "ωB97M-V single point, with a search for lower electronic states (102 atoms): 347 s on 16 vCPUs (AMD EPYC).", "rev-vdW-DF2 single points on 3 structures in the DFT code, with a search for lower electronic states (104 atoms): 238 s on 16 vCPUs (Intel Xeon).", "RPBE single points on 3 structures in the DFT code, with a search for lower electronic states (104 atoms): 75 s on 16 vCPUs (AMD EPYC).", "HSE06-D3(BJ) single points on 3 structures in the DFT code, with a search for lower electronic states (104 atoms): 801 s on 16 vCPUs (Intel Xeon).", "ωB97M-V single points on 3 structures in the DFT code, with a search for lower electronic states (104 atoms): 1,478 s on 16 vCPUs (AMD EPYC).", "r²SCAN+rVV10 force constants by finite differences in the DFT code, 4 runs (102 to 104 atoms): 810 to 1,200 s each on 16 vCPUs (AMD EPYC 9755).", "r²SCAN+rVV10 force constants by finite differences in the DFT code (2 atoms): 25 s on 8 vCPUs (AMD EPYC).", "single points of a molecule or a capped cluster in HSE06-D3(BJ), ωB97M-V, r²SCAN+rVV10, in a triple-zeta basis, in the DFT code, 5 runs (2 to 19 atoms): 3 to 48 s each on 8 vCPUs (AMD EPYC, Intel Xeon).", "CCSD(T) of a molecule or a capped cluster in a triple-zeta basis, with MP2 in a quadruple-zeta one, in the DFT code (17 atoms): 132 s on 16 vCPUs (Intel Xeon).", "CCSD(T) of a molecule or a capped cluster in a triple-zeta basis, with MP2 in a quadruple-zeta one, in the DFT code (2 atoms): 4 s on 8 vCPUs (AMD EPYC).", "CCSD(T) of a molecule or a capped cluster in a triple-zeta basis, with MP2 in a quadruple-zeta one, in the DFT code, 3 runs (19 atoms): 36 to 74 s each on 32 vCPUs (AMD EPYC, Intel Xeon)."]}